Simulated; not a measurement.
{"material": "amorphous SiO₂/largely crystalline HfO₂ with an oxide layer of 50% In and 50% Li, at 3.6×10¹⁴ cations/cm²", "family": "thinner and thicker dipole layers between amorphous silica and largely crystalline hafnia", "design": {"dopant": "Li", "codopant": "In", "share": 50, "cations": 4}, "added_cations_1e14_per_cm2": {"In": 1.81, "Li": 1.81}, "method": "Learned potentials made this structure. NEP89 quenched the two films, and PET-MAD relaxed them, and then, with every mass set to 25 u, melted the middle of the stack at 5000 K, held it at 3200 K for 4.5 ps, cooled it to 1400 K in 9 ps and then to 100 K, and relaxed it. r²SCAN at 500 eV (PAW, Γ point, dipole correction) then relaxed it for up to 12 steps, towards 0.12 eV/Å. Atoms tagged 0 stayed where the potentials put them, and those tagged 2 moved as one body. The undoped stacks' and crystalline oxides' values were calculated beforehand in the DFT code, with the same PAW files. A threshold shift is the vacuum step of a blank, which is the same stack with a layer of HfO₂, less this stack's. The blank's layer has as many cations as this one. What HSE06 adds to the blank is taken from a blank with eight. No cell was tested for whether bonds still join the silica to the hafnia.", "check_against_measurements": "At this dose the method failed its check. With La, Al and Y, mean shifts from the blank were 0.165 V off, where predicting no shift gives 0.166, though the three came out in the measured order. From the stack with no layer, which wasn't the check's zero, they were 0.05 V off. The measured values were interpolated or scaled from other doses, and the other elements and quantities are unchecked at this one. No measured shift was compared for In. No measured shift was compared for Li.", "limits": "There is no silicon channel, gate metal or fixed charge, and the layer was put at the interface by hand. The potentials have no explicit long-range electrostatics. PET-MAD's energies favour large dipoles more than r²SCAN's do, so it probably exaggerates differences between layers. The slab's free faces can set its gap. The melt's height is fixed by an assumed volume for each oxide, which the added thickness mostly repeats.", "note": "This is one small glass. Its step scatters from glass to glass by 0.6 to 1.2 V, depending on the layer, so only the mean of many is a prediction. A state's shares are as the DFT code divides it among the atoms, and another division would give other shares.", "zero_of_the_shifts": "The blank only adds HfO₂ to HfO₂, which should shift nothing, yet its vacuum step lies 0.21 ± 0.05 V from that of the stack with no layer, for an unknown cause. So the zero of these shifts is unsure by about that much, and those from the blank were mostly more negative than the measured ones.", "threshold_shift_of_all_cells_V": {"mean": -0.477, "standard_error": 0.083, "cells": 128, "mean_from_the_stack_with_no_layer": -0.264}, "r2SCAN": {"vacuum_step_hafnia_less_silica_eV": 0.929, "slab_gap_eV": 1.774, "highest_filled_state_shares": {"Si": 0.0, "O": 0.95, "Hf": 0.05, "In": 0.0, "Li": 0.0}, "lowest_empty_state_shares": {"Si": 0.04, "O": 0.54, "Hf": 0.02, "In": 0.4, "Li": 0.0}, "threshold_shift_V": -2.865, "largest_force_left_eV_per_angstrom": 0.099, "dopants": {"In": {"effective_coordination_number": 3.49, "oxygen_bond_angstrom": 2.032, "share_of_its_oxygens_on_Si": 0.57, "share_of_its_oxygens_on_Hf": 0.57}, "Li": {"effective_coordination_number": 3.32, "oxygen_bond_angstrom": 1.95, "share_of_its_oxygens_on_Si": 0.57, "share_of_its_oxygens_on_Hf": 0.43}}, "Si_O_Si_bridges": 44, "oxygens_on_one_Si": 8, "O_O_bonds": 0}, "structure_from_the_learned_potentials": {"cell_angstrom": [10.5, 10.5, 27.0], "elements": "Si O O O O Si Si O O O Si O Si O O Si Si O Si Si O O O O O O O Si O O Si O O O O O O O Si O Si Si O O Si O Si O O O O Si O O O O Si O O O Si O O Si O O Si O O Si Si Si O Hf Hf O O O O O O O O Hf O Hf O O O O O Hf O Hf O Hf O O O O O Hf Hf O O Hf Hf O O O O O Hf Hf O O O O Hf Hf O O O O Hf Hf O O O O Hf Hf O O Hf Hf O Hf Hf O O O Hf O In O Li O O Li In O", "tags": "00000101101101110010101010110010110000110110010101101101111000011010010022122212111111222121212112212111221211122211112212211211122222211221221111111111", "positions_angstrom": [[2.89, 8.423, 5.611], [7.888, 6.806, 5.959], [8.286, 2.009, 6.937], [9.665, 8.575, 5.463], [4.387, 8.602, 5.036], [3.489, 2.324, 13.77], [6.776, 9.222, 8.492], [2.552, 6.444, 12.028], [7.986, 4.395, 10.338], [8.072, 8.752, 7.628], [9.669, 9.93, 12.424], [0.056, 4.422, 9.819], [1.938, 3.24, 6.678], [6.78, 0.13, 9.328], [5.892, 2.559, 10.345], [9.207, 5.281, 9.701], [1.843, 8.073, 8.152], [3.144, 2.26, 6.198], [8.583, 6.954, 12.061], [1.388, 6.0, 6.153], [4.343, 0.479, 10.315], [4.971, 0.527, 5.446], [0.407, 10.237, 13.38], [1.742, 9.541, 5.254], [9.085, 2.144, 10.664], [8.966, 5.626, 8.147], [9.337, 6.568, 10.651], [6.518, 3.991, 9.786], [0.643, 9.047, 7.611], [0.4, 2.81, 6.374], [10.273, 1.24, 10.07], [2.182, 4.626, 5.915], [3.02, 9.203, 11.876], [0.195, 9.057, 16.079], [7.006, 9.18, 5.201], [5.868, 2.868, 5.89], [1.496, 6.551, 7.684], [10.315, 5.756, 5.855], [2.991, 7.749, 11.126], [6.56, 7.91, 9.408], [8.16, 8.385, 6.034], [4.13, 10.403, 11.884], [2.671, 8.855, 15.315], [10.125, 0.452, 5.983], [8.85, 5.644, 6.524], [1.207, 2.049, 10.355], [0.329, 9.528, 6.073], [2.13, 7.992, 9.749], [4.987, 1.571, 7.949], [7.063, 3.577, 16.43], [3.47, 3.862, 13.127], [9.874, 1.693, 6.955], [10.163, 10.336, 10.873], [6.975, 6.919, 11.774], [2.157, 7.042, 5.176], [5.665, 5.343, 10.048], [5.969, 6.897, 10.515], [4.528, 7.49, 10.805], [9.105, 8.432, 12.417], [5.635, 9.435, 7.366], [4.702, 1.822, 6.357], [6.578, 3.609, 8.252], [3.113, 8.473, 7.228], [2.4, 4.826, 12.314], [4.843, 1.922, 14.567], [1.97, 3.516, 8.263], [1.392, 3.581, 9.752], [10.328, 1.296, 8.44], [8.047, 4.34, 6.06], [5.537, 1.194, 9.438], [7.188, 3.207, 6.782], [5.518, 9.542, 5.752], [3.469, 2.15, 20.137], [10.468, 0.68, 21.53], [1.687, 7.58, 16.61], [6.964, 2.15, 20.141], [5.213, 4.638, 21.907], [5.219, 7.079, 21.958], [5.419, 8.73, 18.26], [5.22, 9.887, 21.903], [6.713, 6.273, 16.196], [8.986, 3.22, 14.315], [8.648, 8.85, 18.238], [1.428, 10.332, 15.128], [8.362, 0.334, 12.959], [10.146, 4.978, 14.465], [10.465, 4.678, 19.95], [10.463, 7.401, 20.144], [10.473, 9.929, 19.946], [0.038, 1.145, 16.326], [1.721, 9.884, 21.901], [5.309, 7.473, 16.673], [3.466, 4.679, 19.951], [3.54, 5.009, 17.878], [10.466, 2.153, 20.144], [7.052, 5.101, 17.817], [1.456, 8.729, 18.268], [3.466, 7.399, 20.147], [8.714, 4.638, 21.905], [5.362, 0.905, 17.748], [6.971, 7.397, 20.138], [1.761, 2.476, 16.595], [10.429, 5.036, 17.897], [3.522, 6.566, 16.388], [1.72, 1.826, 21.953], [3.469, 0.68, 21.528], [5.392, 2.453, 16.566], [8.712, 7.082, 21.964], [8.8, 6.048, 17.949], [3.429, 1.265, 12.485], [8.853, 3.488, 18.266], [3.472, 9.924, 19.946], [6.967, 5.931, 21.534], [8.715, 3.268, 20.432], [7.186, 1.142, 15.832], [2.101, 1.966, 14.536], [5.237, 6.093, 18.232], [1.698, 3.459, 18.321], [6.965, 0.682, 21.532], [8.716, 8.518, 20.429], [8.606, 0.84, 17.936], [1.714, 4.634, 21.906], [8.72, 9.89, 21.897], [1.709, 6.02, 18.059], [8.778, 2.333, 16.576], [1.716, 8.515, 20.429], [0.342, 6.242, 15.812], [6.327, 9.143, 15.867], [5.202, 3.587, 18.279], [5.214, 1.831, 21.96], [5.215, 3.27, 20.432], [5.219, 8.516, 20.43], [1.71, 7.076, 21.959], [6.967, 9.927, 19.949], [10.462, 5.93, 21.535], [6.902, 10.106, 17.712], [3.527, 3.539, 16.358], [1.717, 3.268, 20.43], [3.463, 5.929, 21.537], [0.999, 4.627, 13.078], [8.714, 1.83, 21.959], [6.968, 4.675, 19.95], [10.22, 9.959, 17.844], [10.479, 3.745, 16.224], [6.502, 10.473, 14.292], [2.446, 0.686, 16.877], [3.116, 2.076, 10.855], [5.49, 10.03, 12.603], [8.93, 5.959, 13.259], [3.69, 10.494, 18.168], [8.781, 2.339, 12.604], [2.498, 4.14, 10.799]]}, "structure_after_r2SCAN": {"cell_angstrom": [10.5, 10.5, 27.0], "elements": "Si O O O O Si Si O O O Si O Si O O Si Si O Si Si O O O O O O O Si O O Si O O O O O O O Si O Si Si O O Si O Si O O O O Si O O O O Si O O O Si O O Si O O Si O O Si Si Si O Hf Hf O O O O O O O O Hf O Hf O O O O O Hf O Hf O Hf O O O O O Hf Hf O O Hf Hf O O O O O Hf Hf O O O O Hf Hf O O O O Hf Hf O O O O Hf Hf O O Hf Hf O Hf Hf O O O Hf O In O Li O O Li In O", "tags": "00000101101101110010101010110010110000110110010101101101111000011010010022122212111111222121212112212111221211122211112212211211122222211221221111111111", "positions_angstrom": [[2.89, 8.423, 5.611], [7.888, 6.806, 5.959], [8.286, 2.009, 6.937], [9.665, 8.575, 5.463], [4.387, 8.602, 5.036], [3.482, 2.52, 13.638], [6.776, 9.222, 8.492], [2.556, 6.574, 12.001], [7.956, 4.476, 10.342], [8.072, 8.752, 7.628], [9.572, 10.09, 12.345], [0.051, 4.546, 9.837], [1.938, 3.24, 6.678], [6.768, 0.129, 9.328], [5.89, 2.584, 10.333], [9.178, 5.368, 9.717], [1.843, 8.073, 8.152], [3.144, 2.26, 6.198], [8.512, 7.109, 11.998], [1.388, 6.0, 6.153], [4.295, 0.533, 10.25], [4.971, 0.527, 5.446], [0.295, 10.546, 13.255], [1.742, 9.541, 5.254], [9.076, 2.255, 10.595], [8.966, 5.626, 8.147], [9.244, 6.72, 10.569], [6.501, 4.027, 9.783], [0.643, 9.047, 7.611], [0.4, 2.81, 6.374], [10.256, 1.318, 10.059], [2.182, 4.626, 5.915], [2.97, 9.322, 11.821], [0.162, 9.382, 15.899], [7.006, 9.18, 5.201], [5.868, 2.868, 5.89], [1.496, 6.551, 7.684], [10.315, 5.756, 5.855], [2.973, 7.866, 11.102], [6.546, 7.881, 9.338], [8.16, 8.385, 6.034], [4.075, 10.524, 11.841], [2.661, 9.214, 15.123], [10.125, 0.452, 5.983], [8.85, 5.644, 6.524], [1.175, 2.154, 10.361], [0.329, 9.528, 6.073], [2.085, 8.048, 9.737], [4.987, 1.571, 7.949], [7.058, 3.94, 16.24], [3.537, 4.044, 12.985], [9.874, 1.693, 6.955], [10.096, 10.39, 10.782], [6.9, 7.029, 11.744], [2.157, 7.042, 5.176], [5.624, 5.371, 10.034], [5.914, 6.938, 10.481], [4.49, 7.592, 10.709], [9.038, 8.577, 12.376], [5.635, 9.435, 7.366], [4.702, 1.822, 6.357], [6.578, 3.609, 8.252], [3.113, 8.473, 7.228], [2.417, 4.956, 12.215], [4.837, 2.125, 14.414], [1.97, 3.516, 8.263], [1.365, 3.674, 9.742], [10.328, 1.296, 8.44], [8.047, 4.34, 6.06], [5.538, 1.209, 9.438], [7.188, 3.207, 6.782], [5.518, 9.542, 5.752], [3.44, 2.542, 19.943], [10.439, 1.071, 21.336], [1.658, 7.922, 16.41], [6.935, 2.541, 19.947], [5.185, 5.028, 21.713], [5.19, 7.47, 21.764], [5.354, 9.116, 18.071], [5.191, 10.278, 21.709], [6.643, 6.621, 15.99], [9.015, 3.426, 14.215], [8.621, 9.206, 18.046], [1.392, 10.666, 14.984], [8.248, 0.505, 12.784], [10.192, 5.202, 14.32], [10.436, 5.069, 19.756], [10.434, 7.792, 19.95], [10.445, 10.32, 19.752], [0.034, 1.48, 16.18], [1.692, 10.275, 21.707], [5.252, 7.831, 16.486], [3.437, 5.07, 19.757], [3.516, 5.373, 17.683], [10.438, 2.544, 19.95], [7.022, 5.48, 17.614], [1.435, 9.092, 18.061], [3.438, 7.79, 19.953], [8.686, 5.029, 21.711], [5.372, 1.288, 17.562], [6.942, 7.788, 19.944], [1.765, 2.806, 16.444], [10.4, 5.384, 17.733], [3.484, 6.894, 16.172], [1.692, 2.217, 21.759], [3.44, 1.071, 21.334], [5.392, 2.82, 16.391], [8.684, 7.473, 21.771], [8.79, 6.416, 17.683], [3.394, 1.416, 12.384], [8.835, 3.864, 18.078], [3.444, 10.315, 19.752], [6.938, 6.322, 21.34], [8.686, 3.659, 20.238], [7.193, 1.505, 15.626], [2.065, 2.253, 14.363], [5.196, 6.482, 18.048], [1.699, 3.829, 18.128], [6.937, 1.073, 21.338], [8.687, 8.908, 20.235], [8.574, 1.197, 17.763], [1.685, 5.025, 21.712], [8.692, 10.282, 21.704], [1.671, 6.388, 17.848], [8.762, 2.67, 16.413], [1.687, 8.906, 20.235], [0.388, 6.578, 15.499], [6.322, 9.478, 15.731], [5.18, 3.98, 18.067], [5.186, 2.222, 21.766], [5.187, 3.661, 20.238], [5.191, 8.907, 20.237], [1.682, 7.467, 21.765], [6.938, 10.318, 19.755], [10.433, 6.321, 21.341], [6.878, 10.45, 17.564], [3.513, 3.872, 16.144], [1.688, 3.659, 20.236], [3.435, 6.32, 21.343], [1.001, 4.722, 12.918], [8.686, 2.221, 21.765], [6.939, 5.066, 19.756], [10.191, 10.309, 17.669], [10.493, 4.073, 16.065], [6.445, 10.785, 14.174], [2.441, 1.02, 16.704], [3.121, 2.183, 10.743], [5.435, 10.154, 12.537], [8.888, 6.066, 13.125], [3.721, 10.799, 17.959], [8.794, 2.493, 12.547], [2.518, 4.276, 10.696]]}, "run_times": ["melt and quench of 2 cells with the learned potential PET-MAD, 64 runs (152 atoms): 3,425 to 6,943 s each on 4 vCPUs (AMD EPYC, Intel Xeon).", "r²SCAN relaxation, 128 runs (152 atoms): 103 to 882 s each on 16 vCPUs (AMD EPYC, Intel Xeon).", "HSE06 single point, 4 runs (152 atoms): 341 to 690 s each on 16 vCPUs (AMD EPYC, Intel Xeon)."]}